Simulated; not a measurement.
{"formula": "Ag8SiS6", "space_group": "Pmn2_1", "property": "effective masses", "method": {"name": "r²SCAN without spin–orbit coupling or phonons, as the bare bands' conductivity masses, averaged over each edge's carriers at 300 K", "program": "The DFT code and BoltzTraP2 26.3.1"}, "notes": ["A carrier's mass is the harmonic mean over directions.", "The distance to the next band is the least at one k-point, among the states within 0.1 eV of the edge.", "Coordinates of k are in the reciprocal axes of the conventional cell.", "The remaining notes are on the crystal's structure and ground state.", "r²SCAN puts Cu's and Ag's filled d levels too high, so such a compound's gap is typically 0.6 to 1.1 eV too narrow, and can close."], "caution": "Some of these results are doubtful; see the notes after them.", "values": {"electron_mass_mₑ": 0.19, "electron_density_of_states_mass_mₑ": 0.18, "effective_density_of_conduction_states_at_300_K_per_cm3": 1.9e+18, "conduction_bottom_at": "Γ", "distance_to_the_next_conduction_band_eV": 1.64, "hole_mass_mₑ": 1.7, "hole_masses_by_direction_mₑ": {"along b": 1.2, "along c": 1.6, "along a": 3.4}, "hole_density_of_states_mass_mₑ": 3.2, "effective_density_of_valence_states_at_300_K_per_cm3": 1.4e+20, "valence_top_at": "near k = (0.13, 0.1, 0.04)", "distance_to_the_next_valence_band_eV": 0.03}, "structure": {"cell": {"a": 7.632, "b": 7.439, "c": 10.487}, "sites": [["Ag", "2a", 0, 0.1264, 0], ["Ag", "2a", 0, 0.2131, 0.4437], ["Ag", "4b", 0.2005, 0.6426, 0.1191], ["Ag", "4b", 0.2031, 0.6056, 0.8286], ["Ag", "4b", 0.2042, 0.0297, 0.2314], ["Si", "2a", 0, 0.7466, 0.4835], ["S", "2a", 0, 0.3062, 0.2122], ["S", "2a", 0, 0.5151, 0.6065], ["S", "2a", 0, 0.7883, 0.9662], ["S", "2a", 0, 0.9752, 0.607], ["S", "4b", 0.2321, 0.7456, 0.369]], "relaxed_in": "r²SCAN", "starting_structure": "a calculated one from the Alexandria database"}, "ground_state": {"method": "r²SCAN", "program": "dft", "energy_above_hull_meV_per_atom": 0, "magnetic_order": "none"}, "notes_on_the_results": {"notes": ["The gap of these bands, 0.76 eV, is well under HSE06's with spin–orbit coupling, 1.30, so a light band's mass is probably too light."], "on_the_method": {"known_error": "These bands' gap is far from HSE06's, which our tests don't cover, and a light band's mass can then be off by a factor of two or more."}}, "run_times": {"this_property": ["r²SCAN single point with band energies, 6 runs (30 atoms, 36 k-points): from 47 s (bands at 26 k-points) to 5.7 min (bands at 320 k-points) on 16 vCPUs (Intel Xeon), summing to 18 min.", "r²SCAN single point with band energies (30 atoms, 36 k-points, bands at 1 k-point): 77 s on 4 vCPUs (Intel Xeon).", "BoltzTraP2, band interpolation and Boltzmann transport (30 atoms, 7 bands, 510 irreducible k-points): 11 s on 4 vCPUs (AMD EPYC).", "Together these used 5.0 vCPU-hours."]}}